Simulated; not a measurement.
{"formula": "K3Ta2AsS11", "space_group": "Cc", "property": "relaxed structure and ground state", "method": {"name": "r²SCAN", "program": "VASP 6.6.1", "in_general": "The crystal is relaxed with density functional theory in VASP, a plane-wave PAW code, using r²SCAN, a meta-GGA functional, with spin. DFT starts from a learned potential's guess (PET-MAD or PET-OMat) where that lies near the starting structure, and from the starting structure too where the guess goes far. A few collinear magnetic orders are tried wherever a moment survives, and the relaxation keeps the starting symmetry unless such an order lowers it. All this is at 0 K, for perfectly ordered crystals, without zero-point energy, spin–orbit coupling, a Hubbard U or long-range dispersion forces. VASP gives the energies, forces and stresses, and our own optimiser moves the atoms and the cell, with the stress corrected for the finite cutoff."}, "values": {"volume_Å3_per_atom": 25.48, "density_g_per_cm3": 3.48, "formation_energy_eV_per_atom": -0.985, "cohesive_energy_eV_per_atom": 4.13, "band_gap_eV": 2.14, "least_direct_gap_eV": 2.21, "magnetic_order": "none"}, "structure": {"cell": {"a": 14.435, "b": 12.677, "c": 9.607, "beta": 99.78}, "sites": [["K", "4a", 0, 0.0659, 0], ["K", "4a", 0.1235, 0.413, 0.7596], ["K", "4a", 0.2456, 0.0711, 0.66], ["Ta", "4a", 0.1999, 0.2299, 0.2805], ["Ta", "4a", 0.3893, 0.2913, 0.0983], ["As", "4a", 0.4628, 0.1492, 0.8348], ["S", "4a", 0.0369, 0.1667, 0.6865], ["S", "4a", 0.0974, 0.3021, 0.0728], ["S", "4a", 0.1178, 0.3487, 0.4269], ["S", "4a", 0.133, 0.0802, 0.333], ["S", "4a", 0.205, 0.2046, 0.0268], ["S", "4a", 0.3028, 0.456, 0.0386], ["S", "4a", 0.3076, 0.4066, 0.2443], ["S", "4a", 0.3315, 0.2509, 0.4797], ["S", "4a", 0.367, 0.1668, 0.3107], ["S", "4a", 0.4002, 0.31, 0.8443], ["S", "4a", 0.4067, 0.0994, 0.033]], "relaxed_in": "r²SCAN", "starting_structure": "a measured one from the Crystallography Open Database", "before_relaxation": {"space_group": "Cc", "cell": {"a": 14.257, "b": 12.415, "c": 9.451, "beta": 100.12}, "sites": [["K", "4a", 0, 0.0671, 0], ["K", "4a", 0.1236, 0.4172, 0.7559], ["K", "4a", 0.2477, 0.0752, 0.6657], ["Ta", "4a", 0.2015, 0.2287, 0.2781], ["Ta", "4a", 0.3895, 0.2894, 0.094], ["As", "4a", 0.4659, 0.1484, 0.8279], ["S", "4a", 0.0386, 0.1686, 0.6828], ["S", "4a", 0.0967, 0.3052, 0.0686], ["S", "4a", 0.1202, 0.3489, 0.4289], ["S", "4a", 0.1321, 0.0787, 0.3321], ["S", "4a", 0.2045, 0.2043, 0.0201], ["S", "4a", 0.3028, 0.4581, 0.035], ["S", "4a", 0.3089, 0.4073, 0.2439], ["S", "4a", 0.336, 0.2475, 0.4804], ["S", "4a", 0.3691, 0.1612, 0.3073], ["S", "4a", 0.3999, 0.3108, 0.8359], ["S", "4a", 0.4057, 0.0947, 0.0237]]}}, "measured": ["Measured at 100 K: a = 14.257 Å, b = 12.415 Å, c = 9.451 Å and β = 100.12° (Bera et al., Journal of the American Chemical Society, 2008; COD 4101693). The relaxed volume is 5.2% larger. In the measured cell, the relaxed fractional coordinates put every atom within 0.10 Å of its measured place."], "notes_on_the_results": {"notes": ["Relaxed K₃Ta₂AsS₁₁: space group Cc, 34 atoms in the primitive cell, 25.48 Å³ per atom, 3.48 g/cm³", "Neighbours: K1 has 10 S at 3.25 to 3.76 Å [2 more S at 4.14 to 4.16 Å]. K2 has 11 S at 3.29 to 4.02 Å and 1 As at 3.93 Å [1 more S at 4.15 Å]. K3 has 10 S at 3.16 to 4.04 Å and 1 As at 3.44 Å [1 more S at 4.22 Å]. Ta1 has 7 S at 2.23 to 2.78 Å [distorted TaS₇ pentagonal bipyramid]. Ta2 has 7 S at 2.22 to 2.85 Å [distorted TaS₇ pentagonal bipyramid]. As has 3 S (1 at 2.24, 1 at 2.26 and 1 at 2.28 Å) and 2 K at 3.44 and 3.93 Å. S1 and S4 have 1 Ta at 2.22 to 2.23 Å and 4 K at 3.16 to 3.44 Å. S2, S6 and S8 have 1 S at 2.06 to 2.09 Å, 1 Ta at 2.45 to 2.47 Å (S–S–Ta 65 to 66°) and 2 K at 3.23 to 3.44 Å. S3 has 1 As at 2.26 Å, 1 Ta at 2.49 Å (As–S–Ta 109°) and 2 K at 3.29 and 3.43 Å. S5 has 1 S at 2.09 Å, 2 Ta at 2.47 and 2.85 Å and 3 K (1 at 3.41 and 2 at 3.73 Å). S7 has 1 S at 2.06 Å, 2 Ta at 2.46 and 2.78 Å and 2 K at 3.40 and 3.53 Å. S9 has 1 S at 2.08 Å, 2 Ta at 2.51 and 2.64 Å and 2 K at 3.66 and 3.95 Å. S10 has 1 As at 2.24 Å, 1 Ta at 2.48 Å (As–S–Ta 93°) and 1 K at 3.76 Å. S11 has 1 As at 2.28 Å, 1 Ta at 2.54 Å (As–S–Ta 90°) and 3 K (1 at 3.50, 1 at 3.54 and 1 at 3.94 Å). The shortest Ta–Ta distance is 3.57 Å.", "Formation energy: −0.985 eV per atom, from bcc K (space group Im-3m), bcc Ta (space group Im-3m), black As (space group Cmce, not its usual form) and orthorhombic S₈ (space group Fddd).", "Magnetism: no moments survive from a start with parallel spins.", "Band gap (r²SCAN): 2.14 eV, indirect, from the zone-boundary point k = (1, 0, 0) to a point near k = (0.86, 0, −0.58). At their nearest, the two edges' k-points lie 0.28 Å⁻¹ apart. The least direct gap is 2.21 eV, at a point near k = (0.2, 0.8, −0.37). Here k is in the reciprocal axes of the conventional cell."]}, "run_times": {"this_calculation": ["The learned potential PET-MAD, first guess at the structure, which DFT may not use (34 atoms): 16 s on 4 vCPUs (AMD EPYC).", "VASP, r²SCAN single point, 2 runs (34 atoms): 4.1 min (9 k-points, spin-polarised, light settings) and 5.2 min (24 k-points) on 16 vCPUs.", "The learned potential PET-OMat, finite-difference Hessian to precondition DFT's relaxation (34 atoms): 25 s on 4 vCPUs (AMD EPYC).", "VASP, r²SCAN relaxation (34 atoms, 9 k-points, 4 steps): 8.6 min on 16 vCPUs (Intel Xeon).", "VASP, r²SCAN single point with band energies (34 atoms, 12 k-points, bands at 142 k-points): 57 min on 16 vCPUs (AMD EPYC).", "Together these used 20 vCPU-hours."]}}